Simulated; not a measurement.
{"material": "Zr₃Fe on 6H-SiC(000-1)", "family": "contacts to silicon carbide", "design": {"semiconductor": "6H-SiC", "face": "(000-1)", "contact": "Zr3Fe"}, "method": "Our DFT code. The contact is strained by up to 7% to fit the semiconductor's face, in up to eight orientations. For each, the learned potential PET-MAD searches where the two crystals end and how their outer atoms lie. Cells are ranked by its interface energy plus its energy for straining 1 nm of the contact. The lowest four, of those within 0.4 J/m² of the lowest, are relaxed in r²SCAN with PAW at 480 eV. Each alternates semiconductor and contact, with no vacuum and two interfaces, which are searched separately. Unless the face is polar, its barrier is the mean of the two. The electrostatic potential in the semiconductor's middle places the bulk's HSE06 band edges against r²SCAN's Fermi level, and the result is the mean over the cells. A cell's k-mesh is shifted to leave out the zone's centre and its other high-symmetry points, so that r²SCAN's narrow gap holds the Fermi level back less. VASP supplied the edges' small steps from the k-mesh to the true extrema, and the valence edge's rise by spin–orbit coupling.", "check_against_measurements": {"summary": "This method failed its comparison with measurements on such contacts. Against 8 published barriers of cleanly laid or reacted contacts on bare 6H-SiC, it was 0.39 eV off (root mean square), and 0.18 eV too high on average. Seven more, on oxygen-covered 3C-SiC, were 0.71 eV too low. Over all 15, the difference between two contacts was 0.51 eV off, which is worse than the 0.41 eV of predicting none, and had the right sign in only 12 of 23 pairs that differ by 0.2 eV or more. Most compounds, and interface energies, are unchecked. The calculated gaps are 0.11 to 0.14 eV under the measured ones in Hara's thesis (Kyoto University). So these values are this method's, and aren't known to be a real contact's.", "properties": {}}, "no_result": "1 of its 1 cells gave no result, as their electrons didn't reach self-consistency, their distances or energies were impossible, or their runs were lost.", "run_times": ["structure search with the learned potential PET-MAD (197 atoms): 854 s on 16 vCPUs (AMD EPYC)."]}